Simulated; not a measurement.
{"formula": "MgAs2Se4", "space_group": "C2/m", "property": "electric field gradients and quadrupole couplings", "method": {"name": "r²SCAN", "program": "dft", "known_error": "In our tests on 74 crystals, 83 quadrupole couplings of various elements lay typically 10% from the measured ones, and within 25% four times in five, though small ones can be far off."}, "notes": ["The gradients are for atoms at rest. Vzz is the tensor's principal value of largest size. A coupling is the size of eQVzz/h, for the isotope's tabulated quadrupole moment Q (Stone, IAEA, INDC(NDS)-0833, 2021). A site's number counts its element's sites in the structure's order."], "values": {"sites": {"Mg": {"Vzz_1e21_V_per_m2": 1.26, "asymmetry": 0.05, "isotope": "25Mg", "quadrupole_coupling_size_MHz": 6.04, "highest_NQR_line_MHz": 1.81}, "As": {"Vzz_1e21_V_per_m2": -2.1, "asymmetry": 0.55, "Vzz_axis": "along c", "isotope": "75As", "quadrupole_coupling_size_MHz": 15.8, "highest_NQR_line_MHz": 8.28}, "Se1": {"Vzz_1e21_V_per_m2": -2.72, "asymmetry": 0.73}, "Se2": {"Vzz_1e21_V_per_m2": 2.51, "asymmetry": 0.66}}}, "structure": {"cell": {"a": 14.429, "b": 3.818, "c": 6.686, "beta": 116.04}, "sites": [["Mg", "2a", 0, 0, 0], ["As", "4i", 0.2552, 0, 0.2731], ["Se", "4i", 0.1313, 0, 0.4638], ["Se", "4i", 0.3745, 0, 0.0307]], "relaxed_in": "r²SCAN", "starting_structure": "a calculated one from the Alexandria database"}, "ground_state": {"method": "r²SCAN", "program": "dft", "energy_above_hull_meV_per_atom": 109, "magnetic_order": "none"}, "notes_on_the_results": {"notes": ["By Löwdin's projections, As's p orbital along the axis of Vzz holds 0.90 electrons, and the two across it 0.88 each on average. These counts move charge from anions to cations, so they compare only between sites with like neighbours, and to about 0.03 electron. In our tests an imbalance of under 0.2 electron followed the gradient poorly.", "The remaining notes are on the crystal's structure and ground state.", "At its size, the gap in r²SCAN is typically 20 to 40% too narrow, by our tests, and can be under half the real one."]}, "run_times": {"this_property": ["r²SCAN single point with electric field gradients (7 atoms, 240 k-points): 13 s on 4 vCPUs (AMD EPYC).", "r²SCAN single point (7 atoms, 240 k-points): 19 s on 4 vCPUs (AMD EPYC).", "Together these used 2.1 vCPU-minutes."]}}